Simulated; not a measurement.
{"formula": "MgAg6", "space_group": "R-3m", "property": "orbital make-up of the electronic states", "method": {"name": "r²SCAN, with Löwdin's projections of the states", "program": "our DFT code", "known_error": "In our tests on 61 crystals, our DFT code and VASP agreed within 0.05 eV on a centre and 1 point on a share nine times in ten, but another choice of orbitals often changes a share by 10 to 60% of itself, and typically moves a centre by 0.1 eV, or by 0.3 for an early metal's d and 0.7 for a metal's p."}, "notes": ["Our DFT code projects the states on free atoms' orbitals, made orthogonal by Löwdin's method, and our own script averages over energy, so counts and shares are approximate.", "A shell's centre is the mean energy of the middle 80% of its filled states, over all its element's atoms, and its marks are the means around their 10% and 90% points. Its count includes its share of the bonds, so a formally empty shell has one too.", "Energies are from the Fermi level, and states are counted down to −12 eV. A shell may have gaps between its marks, so its centre is a mean and needn't be a level. Weight in a distant band can pull a mark far out, and the centre too.", "Densities of states are of both spins, and are converged to about 5%, except beside narrow peaks and in dips. Those at the Fermi level are averaged over about 0.1 eV, so beside a steep edge they take in its tail."], "caution": "Some of these results are doubtful; see the notes after them.", "values": {"filled_shells": {"Ag 4d": {"electrons_per_atom": 9.9, "centre_eV": -4.89, "lower_mark_eV": -6.1, "upper_mark_eV": -3.7}}, "states_at_the_fermi_level_per_eV_per_atom": 0.29, "mean_states_per_eV_per_atom_in_ranges_from_the_fermi_level": {"−1.5 to 0 eV": 0.26, "−0.3 to 0 eV": 0.29, "0 to 0.3 eV": 0.28, "0 to 1.5 eV": 0.26}, "shares_at_the_fermi_level_percent": {"Ag 4d": 11, "the rest": 89}, "states_at_the_fermi_level_per_eV_per_atom_of_its_element": {"Ag 4d": 0.037}}, "structure": {"cell": {"a": 4.626, "c": 19.807}, "sites": [["Mg", "3a", 0, 0, 0], ["Ag", "6c", 0, 0, 0.1428], ["Ag", "6c", 0, 0, 0.2857], ["Ag", "6c", 0, 0, 0.4283]], "relaxed_in": "r²SCAN", "starting_structure": "a calculated one from the Alexandria database"}, "ground_state": {"method": "r²SCAN", "program": "our DFT code", "energy_above_hull_meV_per_atom": 32, "magnetic_order": "none"}, "notes_on_the_results": {"notes": ["Within 1.5 eV of the Fermi level the density of states, per eV and atom and averaged over about 0.1 eV, is highest (0.30) at −0.25 eV. Within 1.5 eV of the Fermi level it is lowest (0.23) at −1.10 eV.", "The rest of the states lies in shells that aren't named, such as most elements' outer s, or in no orbital, as between the atoms. At the Fermi level it is so large that the named shells are a poor description. Most metals' empty p shells aren't projected on, so their neighbours' counts and shares take in part of that weight."]}, "run_times": {"this_property": ["Our DFT code, r²SCAN single point with density of states (7 atoms, 9×9×9 k-mesh, 17×17×17 k-mesh for the density of states): 20 s on 16 vCPUs (AMD EPYC)."]}}